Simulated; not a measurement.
{"formula": "AgIn(SO4)2", "space_group": "R-3", "property": "orbital make-up of the electronic states", "method": {"name": "r²SCAN, with Löwdin's projections of the states", "program": "our DFT code", "known_error": "In our tests on 61 crystals, our DFT code and VASP agreed within 0.05 eV on a centre and 1 point on a share nine times in ten, but another choice of orbitals often changes a share by 10 to 60% of itself, and typically moves a centre by 0.1 eV, or by 0.3 for an early metal's d and 0.7 for a metal's p."}, "notes": ["Our DFT code projects the states on free atoms' orbitals, made orthogonal by Löwdin's method, and our own script averages over energy, so counts and shares are approximate.", "A shell's centre is the mean energy of the middle 80% of its filled states, over all its element's atoms, and its marks are the means around their 10% and 90% points. Its count includes its share of the bonds, so a formally empty shell has one too.", "What a shell has below the lowest energy that is counted, as in the 2s bands of N, O and F, is left out, so its count can be short.", "Energies are from the valence-band top, and states are counted down to −12 eV, or −17 for In 5s. A shell may have gaps between its marks, so its centre is a mean and needn't be a level. Weight in a distant band can pull a mark far out, and the centre too.", "The shares of the highest filled and the lowest empty state are means over any states that are degenerate with them. Those within 0.3 eV can differ, since a flatter band nearby can outweigh that state.", "These states are calculated without spin–orbit coupling, which would split In 5p.", "The remaining notes are on the crystal's structure and ground state.", "r²SCAN puts Cu's and Ag's filled d levels too high, so such a compound's gap is typically 0.8 to 1.5 eV too narrow, and can close."], "caution": "Some of these results are doubtful; see the notes after them.", "structure": {"cell": {"a": 4.848, "c": 21.755}, "sites": [["Ag", "3a", 0, 0, 0], ["In", "3b", 0, 0, 0.5], ["S", "6c", 0, 0, 0.2496], ["O", "6c", 0, 0, 0.3162], ["O", "18f", 0.0045, 0.291, 0.2258]], "relaxed_in": "r²SCAN", "starting_structure": "a calculated one from the Alexandria database"}, "values": {"filled_shells": {"Ag 4d": {"electrons_per_atom": 10.0, "centre_eV": -0.58, "lower_mark_eV": -1.6, "upper_mark_eV": -0.1}, "In 5s": {"electrons_per_atom": 0.5, "centre_eV": -7.6, "lower_mark_eV": -10.3, "upper_mark_eV": -3.2}, "In 5p": {"electrons_per_atom": 0.8, "centre_eV": -6.42, "lower_mark_eV": -9.6, "upper_mark_eV": -2.8}, "S 3p": {"electrons_per_atom": 1.2, "centre_eV": -6.5, "lower_mark_eV": -7.8, "upper_mark_eV": -4.0}, "O 2p": {"electrons_per_atom": 4.8, "centre_eV": -3.28, "lower_mark_eV": -7.4, "upper_mark_eV": -0.8}}, "shares_within_0.3_eV_of_the_valence_band_top_percent": {"Ag 4d": 61, "O 2p": 37, "the rest": 1}, "shares_within_0.3_eV_of_the_conduction_band_bottom_percent": {"In 5s": 23, "O 2p": 5, "In 5p": 1, "the rest": 72}, "shares_of_the_highest_filled_state_percent": {"Ag 4d": 65, "O 2p": 34, "the rest": 1}, "shares_of_the_lowest_empty_state_percent": {"In 5s": 23, "O 2p": 3, "the rest": 74}}, "ground_state": {"method": "r²SCAN", "program": "our DFT code", "energy_above_hull_meV_per_atom": 14, "magnetic_order": "none"}, "notes_on_the_results": {"notes": ["The rest of the states lies in shells that aren't named, such as most elements' outer s, or in no orbital, as between the atoms. At the conduction-band bottom it is so large that the named shells are a poor description. Most metals' empty p shells aren't projected on, so their neighbours' counts and shares take in part of that weight."]}, "run_times": {"this_property": ["Our DFT code, r²SCAN single point with density of states (12 atoms, 6×6×6 k-mesh, 14×14×14 k-mesh for the density of states): 17 s on 16 vCPUs (AMD EPYC)."]}}